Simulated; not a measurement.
{"material": "amorphous Si₅₀B₄₀P₁₀ oxide", "nominal_atomic_percent": {"B": 14.04, "O": 64.91, "P": 3.51, "Si": 17.54}, "how_its_cells_were_made": "The learned potential PET-MAD-S 1.6 cooled 6 melts of about 101 atoms (starting temperature 4000 to 4500 K) at 110 to 120 K/ps, with its pressure corrected to DFT's, to 45% of their starting temperature, and then to 300 K in a few ps. VASP, in r²SCAN+rVV10 without spin, then relaxed each glass's atoms and volume at 0 K. Springs kept the hot anions from pairing. So fast a quench leaves more disorder than a real glass has, and the composition may really crystallise or unmix.", "caution": "Some of these results are doubtful; see the notes after them.", "cell": "Number 1 of 6. One cell's values scatter about the glass's.", "atoms_in_the_cell": {"B": 14, "O": 65, "P": 4, "Si": 17}, "structure": {"method": "A learned potential's quench, last relaxed in r²SCAN+rVV10 by our DFT code.", "cubic_cell_side_angstrom": 11.121, "positions_angstrom": {"B": [[2.94, 9.21, 4.67], [10.96, 6.53, 8.91], [3.95, 2.81, 5.7], [6.76, 10.54, 8.59], [9.91, 5.28, 2.86], [0.6, 2.05, 6.84], [0.96, 8.25, 5.69], [1.79, 8.88, 2.34], [5.99, 2.71, 2.46], [1.97, 7.09, 9.52], [10.7, 6.09, 5.14], [4.2, 8.69, 2.21], [4.8, 9.34, 9.78], [9.93, 0.2, 1.1]], "O": [[1.61, 8.34, 9.92], [3.64, 1.59, 9.1], [10.66, 5.97, 3.77], [8.63, 4.34, 7.99], [8.87, 4.3, 10.64], [9.93, 6.91, 8.09], [9.86, 8.88, 10.31], [5.12, 8.02, 9.91], [6.45, 4.07, 9.82], [0.61, 1.11, 5.88], [7.37, 10.36, 2.56], [7.54, 9.11, 0.27], [8.89, 9.07, 6.92], [8.28, 10.89, 5.02], [0.16, 7.16, 5.72], [4.55, 10.07, 2.04], [10.75, 6.03, 10.17], [5.22, 5.76, 0.24], [3.04, 6.44, 10.07], [0.63, 8.51, 2.95], [8.67, 0.53, 0.67], [5.28, 1.53, 2.54], [8.05, 2.19, 9.2], [6.7, 3.07, 3.58], [5.6, 10.19, 9.13], [7.89, 10.83, 9.35], [3.92, 7.88, 1.09], [3.84, 3.49, 4.7], [6.06, 3.48, 1.32], [9.24, 0.57, 7.35], [6.83, 8.83, 4.71], [2.95, 8.68, 3.07], [1.79, 9.51, 1.15], [10.05, 10.08, 1.64], [0.41, 9.49, 6.01], [9.24, 8.83, 3.7], [4.06, 2.04, 6.76], [8.92, 4.4, 3.19], [7.57, 6.87, 6.76], [10.98, 1.03, 0.93], [5.41, 7.01, 5.46], [2.38, 10.5, 4.63], [1.16, 6.55, 8.54], [10.11, 5.18, 5.95], [4.38, 9.24, 5.01], [10.19, 5.49, 1.54], [10.7, 2.92, 7.06], [6.12, 0.23, 0.47], [1.59, 2.35, 10.58], [5.82, 5.0, 6.95], [11.01, 10.86, 3.89], [5.22, 7.93, 3.06], [10.41, 1.18, 9.54], [8.49, 6.89, 0.1], [8.43, 3.24, 5.57], [2.28, 8.17, 5.35], [7.79, 8.02, 9.13], [1.73, 2.22, 7.66], [4.02, 3.51, 10.78], [3.67, 9.88, 10.33], [7.17, 5.43, 4.79], [6.84, 10.65, 7.22], [3.59, 1.07, 0.61], [2.81, 11.01, 7.38], [1.33, 10.92, 10.17]], "P": [[8.53, 8.29, 10.51], [6.48, 5.97, 6.09], [5.42, 8.26, 4.52], [3.01, 1.29, 7.72]], "Si": [[8.35, 10.57, 6.61], [8.96, 0.9, 8.92], [7.93, 9.76, 3.93], [9.47, 3.89, 6.66], [7.98, 3.77, 9.39], [3.2, 2.15, 10.59], [2.12, 9.63, 10.69], [7.45, 10.61, 0.95], [7.81, 3.98, 4.27], [4.32, 7.01, 10.92], [0.89, 10.81, 5.18], [10.54, 9.56, 3.06], [8.6, 7.71, 7.72], [5.46, 4.18, 11.1], [0.52, 1.12, 10.58], [4.82, 0.41, 1.44], [9.58, 5.64, 0.07]]}}, "density": {"method": "The volume that VASP's r²SCAN+rVV10 gave after the learned potential's quench.", "known_error": "It was 4% from the measured density (root mean square) in 45 oxide glasses and dense films.", "g_per_cm3": 2.16}, "thermal_conductivity": {"method": "Calculated by the harmonic theory of Allen and Feldman, in r²SCAN+rVV10 without spin, by our plane-wave PAW DFT code. That relaxed the cell's atoms again at its volume, to 0.003 eV/Å, and found its force constants by perturbation theory, at 500 eV and Γ. They were interpolated to 4×4×4 wavevectors, with the long-ranged forces of the Born charges. A mode's diffusivity sums its couplings to the others by the heat flux, and we gave that sum's delta function a Gaussian's standard deviation of 1.7 meV, which is four spacings of the lower half of the modes. The modes have Bose–Einstein statistics, and the structure is frozen at every temperature. Anharmonicity, the long free paths of sound waves, any electrons' heat and a film's interfaces are left out.", "known_error": "It usually reads low, and it failed its check on films. For about 55 bulk oxide glasses at room temperature, it gave a median 0.8 of the measured value, and 0.65 to 1.1 for eight in ten. About a quarter of those were measured as diffusivities, which we multiplied by our own heat capacities. For 19 oxide and nitride films the median was 0.8 too, but that range was 0.5 to 1.6, and it predicted the changes between one laboratory's films no better than assuming none. In–Zn and In–Ga–Zn oxides read 0.45 to 0.75, and no oxide of Hf or Zr could be checked. Other temperatures are nearly unchecked, and the cold values can be much lower still, as Si₃N₄'s was at 100 K.", "at_300_k_w_per_m_k": 0.75, "along_x_y_and_z_at_300_k_w_per_m_k": [0.838, 0.654, 0.757], "by_temperature_w_per_m_k": {"100 K": 0.361, "150 K": 0.507, "200 K": 0.612, "250 K": 0.69, "300 K": 0.75, "400 K": 0.836, "500 K": 0.894, "600 K": 0.934}}, "dielectric_response": {"method": "Perturbation theory in r²SCAN+rVV10 by our DFT code, on a shifted 2×2×2 mesh, with the ions' part from the harmonic modes at Γ. One soft mode can dominate that part in a cell.", "known_error": "These weren't themselves checked against measurements. In 356 oxide cells both constants were a median 2% above those of a method in VASP, whose static constant erred by about 25% against measured oxides. That one was 1.6 to 1.8 times too high for five of nine films with much La or Zr, and only 0.4 to 0.6 of the four highest measured constants, those of Nb₂O₅, SrTa₂O₆, LaLuO₃ and a bismuth borate.", "electronic_dielectric_constant": 2.18, "static_dielectric_constant": 3.96, "mean_born_charges_e": {"B": 2.27, "O": -1.57, "P": 3.47, "Si": 3.3}}, "notes_on_the_results": {"caution": ["In this cell, as last relaxed in r²SCAN+rVV10 by our DFT code, boron has only two neighbours within 2 Å at 1 of 14 sites. The learned potential's fast quench often leaves such atoms, which a real glass needn't have. In r²SCAN+rVV10, cells with them typically have a harmonic mode at 1,800 to 2,100 cm⁻¹, which cells without them lack."]}, "run_times": ["r²SCAN+rVV10 relaxation, perturbation theory with a field and Allen–Feldman sums in our DFT code (100 atoms): 358 s on 16 vCPUs (AMD EPYC)."]}